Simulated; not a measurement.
{"material": "amorphous SiO₂/largely crystalline HfO₂ with an oxide layer of 75% Y and 25% Ti", "family": "dipole layers between amorphous silica and largely crystalline hafnia", "design": {"dopant": "Ti", "codopant": "Y", "share": 75}, "added_cations_1e14_per_cm2": {"Ti": 1.81, "Y": 5.44}, "method": "Learned potentials made this structure. NEP89 quenched the two films, and PET-MAD relaxed them, and then, with every mass set to 25 u, melted the middle of the stack at 5000 K, held it at 3200 K for 4.5 ps, cooled it to 1400 K in 9 ps and then to 100 K, and relaxed it. r²SCAN in our DFT code at 500 eV (PAW, Γ point, dipole correction) then relaxed it for up to 12 steps, towards 0.12 eV/Å. Atoms tagged 0 stayed where the potentials put them, and those tagged 2 moved as one body. The undoped stacks' and crystalline oxides' values were calculated beforehand in our DFT code, with the same PAW files. A threshold shift is the vacuum step of a blank, which is the same stack with a layer of HfO₂, less this stack's.", "check_against_measurements": {"summary": "This method missed its check against measured shifts twice. At first, against the stack with no layer, only three of La, Al, Y, Mg and Sc had the right sign, where four were asked. The blank was brought in after that, and Ti, Ta, Sr and three lanthanides were tried, the last with Y standing in for them in the melt. Differences between layers were then 0.32 V off (root mean square), where 0.25 was allowed and predicting no change gives 0.44. Against the blank, ten of the 11 shifts were too negative, and two of the three measured as positive weren't reproduced. The most negative shift was about twice the largest reported for it, and for the four new elements with negative measured shifts, differences were no better than predicting none. So the check supports a large change's direction, and not its size. Most measured doses are unknown, and two values are inferred from abstracts. The other elements, and the gap, thickness and energy, are unchecked.", "properties": {"threshold shift": {"bar": "missed, with differences between layers 0.32 V off, where 0.25 was allowed and predicting no change gives 0.44, and two of three measured positive shifts not reproduced", "least_change_taken_as_resolved": "0.75 V"}}}, "limits": "There is no silicon channel, gate metal or fixed charge, and the layer was put at the interface by hand. The potentials have no explicit long-range electrostatics. PET-MAD's energies favour large dipoles more than r²SCAN's do, so it probably exaggerates differences between layers. The slab's free faces can set its gap. The melt's height is fixed by an assumed volume for each oxide, which the added thickness mostly repeats.", "zero_of_the_shifts": "The blank only adds HfO₂ to HfO₂, which should shift nothing, yet its vacuum step lies 0.26 ± 0.05 V from that of the stack with no layer, for an unknown cause. So the zero of these shifts is unsure by about that much, and those from the blank were mostly more negative than the measured ones. This layer's mean shift is negative from the blank and positive from the stack with no layer, so the calculation doesn't show which way it moves a threshold.", "cells": 128, "threshold_shift_V": {"mean": -0.217, "standard_error": 0.07}, "added_thickness_angstrom": {"mean": 2.559, "standard_error": 0.022}, "slab_gap_r2SCAN_plus_HSE06_opening_eV": {"mean": 4.658, "standard_error": 0.041}, "energy_per_cation_from_crystalline_oxide_eV": {"mean": -0.055, "standard_error": 0.031}, "single_cells_shifts_V": [1.14, 0.18, 0.45, -1.3, -1.03, 0.99, -0.25, -0.51, -0.27, -0.64, -0.36, -0.52, 0.81, -1.46, 0.57, -0.52, -0.45, -1.19, 0.86, 0.99, -0.51, -0.2, 0.06, -0.12, -1.12, 0.2, -1.8, -0.2, -1.51, -1.03, 0.88, -0.9, -0.96, 0.9, 0.22, -1.74, -0.1, -0.86, 0.15, -0.53, 0.15, 0.64, -1.03, -0.49, -1.54, 0.05, 1.28, -1.58, 0.05, 0.05, 0.89, -0.01, 0.07, 0.4, 0.6, -0.61, -0.28, -1.32, 0.11, -1.08, -1.31, 0.14, -0.24, -0.47, -1.66, -0.32, 0.49, -0.22, -0.22, 1.28, 0.37, 0.62, 1.37, 0.83, -2.39, -0.46, -0.21, 0.96, -0.72, 0.35, -1.22, -0.19, -0.57, -0.84, -0.04, -0.03, -1.34, 0.41, 0.46, -0.71, -1.15, 0.08, -0.46, -0.26, -0.23, -0.77, -0.48, -0.18, -0.14, 0.15, 0.35, -0.55, 0.05, -0.55, 0.61, -0.28, -0.18, -0.67, -1.24, -0.2, -0.27, -0.71, -0.49, 0.88, 0.73, -2.02, 0.04, 0.66, 1.16, -0.71, -0.31, 0.9, 0.69, -0.67, -0.78, -1.26, 1.33, 0.32], "report": "Means over 128 cells, each ± its standard error. Learned potentials melted, quenched and relaxed them, and r²SCAN relaxed their middles further.\nThreshold shift from the blank: −0.22 ± 0.07 V. Single cells scatter by 0.79 V, with quartiles of −0.71, −0.22 and +0.35 V.\nThat is a dipole of −0.08 ± 0.03 D for each added cation, counted positive where the hafnia's side is positive.\nFrom the stack with no layer, the shift would be +0.05 ± 0.07 V. The check against measurements didn't settle which zero is better. The two zeros give opposite signs here.\nFormal ionic charges on the same atoms, with no electronic screening, would give −0.18 ± 0.32 V from the blank.\nIn 4 of the cells, HSE06 at fixed atoms moves the shift by +0.01 ± 0.01 V. That isn't included.\nMeasured with Ti alone, in other stacks: about +0.25 V for 1 nm of its oxide (Maeng et al., Applied Physics Letters 96, 082905, 2010).\nMeasured with Y alone, in other stacks: −0.14 V for 0.1 nm of its oxide, and −0.22 V for 0.7 nm (Zheng et al., IEEE Transactions on Electron Devices, 2022).\nTi: effective coordination number 4.2, with Ti–O bonds of 1.86 Å. Of its oxygens, 31% also bind Si and 51% Hf. Its depths have a standard deviation of 1.7 Å.\nY: effective coordination number 5.2, with Y–O bonds of 2.26 Å. Of its oxygens, 41% also bind Si and 57% Hf. Its depths have a standard deviation of 1.9 Å.\nAgainst the stack with no layer, Si–O–Si bridges change by −2.2 ± 0.2 a cell, and oxygens on just one Si by +4.6 ± 0.4. Against the blank, whose HfO₂ itself opens about two bridges, they change by −0.2 ± 0.2 and +0.5 ± 0.4.\nThickness added to the stack with no layer: +2.56 ± 0.02 Å. The melt was held 2.63 Å taller, by an assumed 36.2 Å³ for each added cation with its oxygen, so this thickness mostly repeats an input.\nGap of the whole slab: 4.66 ± 0.04 eV, against 5.09 in the blank. It is r²SCAN's mean of 3.36 eV, plus the 1.30 eV that HSE06 adds in 4 of the cells.\nIn r²SCAN the highest filled state lies 95% on O, with 26% in the two unmelted outer layers. In r²SCAN the lowest empty state lies 67% on Ti, 24% on O, 7% on Hf, with 7% in the two unmelted outer layers. A state's shares are as our DFT code divides it among the atoms, and another division would give other shares.\nEnergy to take in a cation from TiO₂ (space group 136, relaxed in r²SCAN in VASP) and Y₂O₃ (space group 206, relaxed in r²SCAN in VASP): −0.06 ± 0.03 eV. It includes what the fast quench leaves in the glass.\nr²SCAN's root mean square force on the melted atoms was 0.17 eV/Å before it relaxed them. The largest force left in a cell has a median of 0.10 eV/Å, and is at most 1.33.", "run_times": ["melt and quench of 2 cells with the learned potential PET-MAD, 64 runs (165 atoms): 2,120 to 9,281 s each on 4 vCPUs (AMD EPYC, Intel Xeon).", "r²SCAN relaxation in our DFT code, 128 runs (165 atoms): 113 to 1,138 s each on 16 vCPUs (AMD EPYC, Intel Xeon).", "HSE06 single point in our DFT code, 4 runs (165 atoms): 720 to 931 s each on 16 vCPUs (Intel Xeon)."]}